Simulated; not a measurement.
{"formula": "ZrSi", "space_group": "Cmcm", "property": "surface energy and work function", "of": {"face": "(1 1 1)", "termination": "Si, with Zr at 0.17 Å beneath it as cut"}, "method": {"name": "r²SCAN on a slab", "program": "dft", "known_error": "In our r²SCAN tests, work functions were 0.2 eV too low on average and up to 0.7 (37 faces of 16 crystals), and five elements' mean surface energies within 21% of measurement; compounds' are untested."}, "notes": ["The surface stress is rough: in our test on one face of a metal, it went from 0.8 to 1.9 N/m with the mesh and the thickness.", "The cut breaks 21.9 Zr–Si (2.74 to 2.91 Å), 10.9 Zr–Zr (3.38 to 3.45 Å) and 3.6 Si–Si (2.44 Å) bonds per nm², for the two new faces together.", "The slab is bare and stoichiometric. A learned potential (PET-OMat) chose its cut and starting positions, from which r²SCAN relaxed it. A reconstruction may have been missed, and no other thickness was tried."], "structure": {"cell": {"a": 3.768, "b": 9.945, "c": 3.761}, "sites": [["Zr", "4c", 0, 0.1451, 0.25], ["Si", "4c", 0, 0.4221, 0.25]], "relaxed_in": "r²SCAN", "starting_structure": "a measured one from the Crystallography Open Database", "slab": {"atoms": 24, "thickness_A": 15.4, "surface_cell": {"a": 5.32, "b": 5.32, "gamma": 75.5}}}, "values": {"surface_energy_J_per_m2": 1.6, "work_function_eV": 4.12, "tensile_surface_stress_averaged_over_directions_N_per_m": 1.7, "outer_atoms_move_out_from_slab_middle_A": {"Si": 0.07}}, "ground_state": {"method": "r²SCAN", "program": "dft", "energy_above_hull_meV_per_atom": 0, "magnetic_order": "none"}, "run_times": {"this_property": ["The learned potential PET-OMat, first guess at the structure, which DFT may not use (4 atoms): 8 s on 4 vCPUs (AMD EPYC).", "The learned potential PET-OMat, screening and relaxations of candidate slabs, 3 runs (at most 112 atoms): from 20 s (1 face) to 59 s (13 faces) on 16 vCPUs, summing to 1.7 min.", "r²SCAN relaxation in a fixed cell, 4 runs (cell with vacuum): from 28 s (12 atoms, 100 k-points, 4 steps) to 99 s (24 atoms, 49 k-points, 5 steps) on 16 vCPUs (Intel Xeon), summing to 4.1 min.", "r²SCAN single point, 4 runs (cell with vacuum): from 12 s (12 atoms, 225 k-points) to 24 s (24 atoms, 121 k-points) on 16 vCPUs, summing to 61 s.", "r²SCAN single point, 3 runs (4 atoms): from 19 s (3,150 k-points) to 30 s (3,146 k-points) on 4 vCPUs (AMD EPYC), summing to 68 s.", "Together these used 1.9 vCPU-hours.", "These runs were for 4 cuts of its faces together."]}}